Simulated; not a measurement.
{"kind": "the pinning of a ferroelectric domain wall by a point defect", "material": "LiNbO₃", "phase": "the lithium niobate structure (R3c, on hexagonal axes), whose non-polar parent is R-3c", "condition": "on its own relaxed lattice", "wall": "180° wall on (11-20), the Y wall", "defect": "Na in place of Li, neutral", "site": "at (0.25, 0.25, 0.25) of the non-polar parent's rhombohedral cell", "method": "Plane-wave PAW DFT at 0 K, with no applied field and no zero-point energy, in our DFT code, whose builds are named with the runs below. The main method is r²SCAN+rVV10, on whose forces the structures were relaxed. The periodic cell has 220 sites and two walls, and is 28 Å long. Its vectors are held at the clean cell's, midway through a step. The defect repeats every 8.9 Å along the wall, one to 82 Å², and every energy is for that area. One wall was put at 4 places, 2.6 Å apart. At each, the defect began on its own site, wherever the switching had carried that, and its diffusion wasn't searched. Deep in a domain the defect lies 9.0 Å or more from either wall. Each time DFT relaxed it, the learned potential PET-MAD then relaxed 11 shaken copies, and DFT tried the lowest other forms that it found, and those from the wall's other places, if any. Switching carries the defect along, and a wall that leaves it behind wasn't calculated. A wall's stated distance leaves out any slide or lean of under a fifth of a step. At its lowest place, the host's moves and any empty site count from a clean cell whose wall lies only about there, which can shift them by 0.1 Å or more. A climbing elastic band joins each place to the next. It began on the clean wall's path, and on another too where PET-MAD found a lower one from other orders of the moving rows. The values in r²SCAN, PBEsol, LDA and HSE06 are single points on the main method's structures, stretched to each one's own lattice, which tend to agree better than separate relaxations would. A step has separate humps for Li's and Nb's crossings, and the LDA's higher one can differ from the main method's, so no barrier is given in the LDA, and its energies at the bands' tops may lie under its own tops. Our DFT code's energies are on a shifted 2×2×1 k-mesh, at a cutoff of 540 eV (510 in HSE06). Its search for lower electronic states was on for each of those points, which were closed shells, without spin.", "numerical_checks": "For 55 cases in AlN, GaN and ZnO, a cell of 1.5 or 2 times the area, with longer columns, changed 54 bindings by 0.012 eV on average (7% of their mean size, and 0.15 eV at most, though some under 0.04 eV rose by half or more), and one by 0.22 eV, or 46% (GaN's N vacancy with a charge of +3, which took another form in the wider cell). But the barrier through the defect, less the clean wall's, fell in 46 of the 47 that have one, on average by about 100% of its mean size, and in nine enough to change its sign. For three defects in PbTiO₃, at 2.25 times the area, those two changes were 27% and 87%. For six at HfO₂'s Pbca wall, at twice the area, they were 7% and 104%, and for a charged vacancy the second changed sign. At another of HfO₂'s (010) walls three bindings fell by 8 to 38%, most for a charged vacancy that had held the wall partway through a step. So barriers, and such bindings, hold only for the cell that is named. Other walls of fluorites, and the niobates, hadn't been compared so. In 16 cases VASP's bindings on the same structures differed by 4% on average. Three times as many shaken copies changed none of 15 defects in AlN, HfO₂ and PbTiO₃ by over 1 meV, but shakes can miss a lower form altogether. Only fluorites can have had such starts, and the method says if they did. ", "series": ["The 180° wall on (11-20), the Y wall, in LiNbO₃, on its own relaxed lattice, with a defect at (0.25, 0.25, 0.25) of the non-polar parent's rhombohedral cell, in a supercell of 220 sites, changing the defect"], "lab_check": "No measured barrier or binding energy was found, nor any directly measured wall energy, so those are unchecked. The main method met all three marks on walls' structure, which were set beforehand. Across LiNbO₃'s Y wall Nb's shift changes by 55.5 pm, against an imaged 55 (1% more), and goes from −90% to +90% in 4.8 Å, against 2.6 to 5.2 (arXiv:1807.06525). The Y wall is 11% lower than the X wall, and is the one that real domains favour (as quoted in arXiv:1611.02059).", "frame": "The wall lies in the xy plane, with the domain A above it and B below, and a step moves it upwards, so that B grows. From the non-polar parent, A's cations are shifted against its anions towards +x, and B's towards −x, and at a 90° wall both towards +z as well. A row is a line of atoms along x.", "meanings": "The binding energy is how far the lowest of the wall's places lies below the defect deep in the domain that it prefers. It's about zero or negative for a defect that repels the wall. The highest climb is the largest rise from any place to a later one as the wall passes, where steps beyond those calculated are taken to have the clean barrier.", "binding_energy_eV": {"r²SCAN+rVV10": 0.022, "r²SCAN": 0.02, "PBEsol": 0.019, "LDA": 0.019, "HSE06": 0.018}, "energy_deep_in_B_less_that_deep_in_A_eV": {"r²SCAN+rVV10": 0.0, "r²SCAN": 0.0, "PBEsol": 0.001, "LDA": 0.003, "HSE06": -0.001}, "clean_wall's_barrier_eV": {"r²SCAN+rVV10": 0.212, "r²SCAN": 0.214, "PBEsol": 0.172}, "barrier_of_the_step_through_the_defect_upwards_and_downwards_eV": {"r²SCAN+rVV10": [0.208, 0.16], "r²SCAN": [0.195, 0.148], "PBEsol": [0.171, 0.121], "HSE06": [0.174, 0.128]}, "highest_climb_to_pass_the_defect_upwards_and_downwards_eV": {"r²SCAN+rVV10": [0.237, 0.26], "r²SCAN": [0.241, 0.262], "PBEsol": [0.196, 0.215], "HSE06": [0.247, 0.267]}, "as_the_wall_passes": {"states": ["defect deep in A", "wall 3.9 Å below the defect", "top of band 1", "wall 1.3 Å below the defect", "top of band 2", "wall 1.3 Å above the defect", "top of band 3", "wall 3.8 Å above the defect", "defect deep in B"], "energies_eV": {"r²SCAN+rVV10": [0.0, 0.023, 0.216, 0.007, 0.215, 0.055, 0.237, -0.022, 0.0], "r²SCAN": [0.0, 0.028, 0.221, 0.011, 0.206, 0.058, 0.241, -0.021, 0.0], "PBEsol": [0.0, 0.023, 0.177, 0.0, 0.17, 0.049, 0.196, -0.019, 0.001], "LDA": [0.0, 0.013, 0.147, -0.002, 0.19, 0.055, 0.176, -0.019, 0.003], "HSE06": [0.0, 0.035, 0.229, 0.014, 0.188, 0.061, 0.247, -0.019, -0.001]}}, "in_r²SCAN+rVV10": {"clean_wall_energy_mJ_per_m2": 174, "single_domain": {"lattice_Å": {"a": 5.117, "c": 13.838}, "change_of_polarisation_as_the_wall_passes_by_Berry_phases_µC_per_cm2": 165.4}, "deep_in_A": {"Na in place of Li": {"distances_to_the_nearest_counter_ions_Å": [2.15, 2.16, 2.16, 2.36, 2.36, 2.37], "Bader_charge": 0.86}, "furthest_move_of_a_host_atom": "O, by 0.18 Å"}, "deep_in_B": {"Na in place of Li": {"distances_to_the_nearest_counter_ions_Å": [2.15, 2.16, 2.16, 2.36, 2.36, 2.37], "Bader_charge": 0.86}, "furthest_move_of_a_host_atom": "O, by 0.18 Å"}, "at_the_lowest_of_the_wall's_places": {"Na in place of Li": {"distances_to_the_nearest_counter_ions_Å": [2.16, 2.16, 2.16, 2.38, 2.38, 2.38], "Bader_charge": 0.86}, "furthest_move_of_a_host_atom": "O, by 0.19 Å"}}, "from_the_last_filled_level_to_the_first_empty_one_on_the_k-mesh_deep_in_A_deep_in_B_and_at_the_lowest_place_eV": {"r²SCAN+rVV10": [3.61, 3.61, 3.6], "HSE06": [4.6, 4.6, 4.59], "with_the_walls_and_no_defect": {"r²SCAN+rVV10": 3.61, "HSE06": 4.6}}, "structure_in_r²SCAN+rVV10": {"about": "The atoms within 3.9 Å of the defect at the lowest of the wall's places, in Å from it.", "atoms": ["Na 0.000 0.000 0.000", "O 0.576 1.840 0.967", "O 0.595 -0.064 -2.076", "O 0.606 -1.742 1.130", "O -1.765 1.452 -0.660", "O -1.769 -0.167 1.585", "O -1.767 -1.288 -0.943", "Nb -0.877 2.968 0.003", "Nb -0.843 -1.509 2.570", "Nb -0.873 -1.485 -2.598", "Nb -3.160 -0.016 -0.008", "O 2.789 0.221 1.608", "O 0.551 -2.732 -1.629", "O 0.503 0.003 3.200", "O 0.544 2.791 -1.589", "O 2.839 -1.508 -0.672", "O 2.848 1.322 -1.013", "Nb 1.476 -3.001 -0.005", "Nb 1.461 1.508 -2.612", "Nb 1.472 1.507 2.626", "Li 2.125 2.906 0.015", "Li 2.180 -1.455 2.487", "Li 2.129 -1.449 -2.582", "Nb 3.745 -0.007 -0.005", "Li -2.440 1.500 2.512", "Li -2.463 1.477 -2.566", "Li -2.482 -2.972 -0.007"]}, "run_times": ["r²SCAN+rVV10 relaxation of the unit cell in our DFT code, with starts or steps proposed by the learned potential PET-MAD, and its Berry phases (10 atoms): 77 s on 8 vCPUs (AMD EPYC).", "r²SCAN+rVV10 relaxations and elastic bands of a clean wall in our DFT code, with starts or steps proposed by the learned potential PET-MAD (110 atoms): 1,343 s on 8 vCPUs (AMD EPYC).", "r²SCAN+rVV10 single points in our DFT code, with a search for lower electronic states, 3 runs (110 to 220 atoms): 279 to 1,839 s each on 16 vCPUs (AMD EPYC, Intel Xeon).", "r²SCAN+rVV10 relaxations and elastic bands of the clean wall in the defect's cell, in our DFT code, with starts or steps proposed by the learned potential PET-MAD (220 atoms): 1,283 s on 32 vCPUs (AMD EPYC).", "r²SCAN+rVV10 relaxations of the defect with the wall at one place, in our DFT code, with starts or steps proposed by the learned potential PET-MAD, 6 runs (220 atoms): 192 to 584 s each on 16 vCPUs (AMD EPYC, Intel Xeon).", "r²SCAN+rVV10 relaxations in our DFT code, where the defect's forms at the wall's places differed, from each other's: 11 s on 16 vCPUs (Intel Xeon).", "r²SCAN+rVV10 elastic bands of one step of the wall, in our DFT code, with starts or steps proposed by the learned potential PET-MAD, 3 runs (220 atoms): 1,433 to 2,536 s each on 16 vCPUs (AMD EPYC, Intel Xeon).", "r²SCAN relaxation of the unit cell in our DFT code, with starts or steps proposed by the learned potential PET-MAD, and its Berry phases (10 atoms): 94 s on 8 vCPUs (AMD EPYC).", "r²SCAN single points in our DFT code, with a search for lower electronic states, 2 runs (220 atoms): 487 to 1,285 s each on 16 vCPUs (AMD EPYC).", "PBEsol relaxation of the unit cell in our DFT code, with starts or steps proposed by the learned potential PET-MAD, and its Berry phases (10 atoms): 50 s on 8 vCPUs (AMD EPYC).", "PBEsol single points in our DFT code, with a search for lower electronic states, 2 runs (220 atoms): 149 to 414 s each on 16 vCPUs (AMD EPYC).", "LDA relaxation of the unit cell in our DFT code, with starts or steps proposed by the learned potential PET-MAD, and its Berry phases (10 atoms): 43 s on 8 vCPUs (AMD EPYC).", "LDA single points in our DFT code, with a search for lower electronic states, 2 runs (220 atoms): 140 to 313 s each on 16 vCPUs (AMD EPYC).", "HSE06 relaxation of the unit cell in our DFT code, with starts or steps proposed by the learned potential PET-MAD (10 atoms): 138 s on 8 vCPUs (AMD EPYC).", "HSE06 single points in our DFT code, with a search for lower electronic states (220 atoms): 99 s on one H200.", "HSE06 single points in our DFT code, with a search for lower electronic states (220 atoms): 7,399 s on 32 vCPUs (Intel Xeon)."]}